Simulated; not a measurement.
{"formula": "Mn5O9F", "space_group": "P1", "property": "band gap and magnetic moments under pressure", "method": {"name": "r²SCAN+U+rVV10 (U = 1.7 eV on Mn), from cells of slightly less and more volume with the shape and atoms relaxed, at 0 K", "program": "dft", "known_error": "In our tests of r²SCAN on nine mostly stiff crystals without moments, the gap's dE/d ln V was on average 1.0 eV from the measured one and its dE/dP 7 meV per GPa, though a soft crystal's error per GPa can be many times that, and those tests say nothing of a magnet's slopes."}, "notes": ["Its molecules, chains or layers are only weakly bound to one another, so the modulus, and any slope per GPa, is rough.", "The remaining notes are on the crystal's structure and ground state.", "In our tests on oxides, the gap in r²SCAN with a U missed measured ones by 0.5 eV on average, and was about as often too wide as too narrow.", "r²SCAN+U+rVV10 can choose the wrong magnetic order, or give one to a crystal that really has none."], "caution": "Some of these results are doubtful; see the notes after them.", "structure": {"cell": {"a": 4.676, "b": 5.007, "c": 7.682, "alpha": 71.97, "beta": 70.06, "gamma": 79.68}, "sites": [["Mn", "1a", 0, 0, 0], ["Mn", "1a", 0.0001, 0.415, 0.2083], ["Mn", "1a", 0.978, 0.7953, 0.4211], ["Mn", "1a", 0.9912, 0.1969, 0.6113], ["Mn", "1a", 0.9964, 0.5902, 0.8116], ["O", "1a", 0.2009, 0.8408, 0.5757], ["O", "1a", 0.2033, 0.4463, 0.3755], ["O", "1a", 0.2137, 0.243, 0.767], ["O", "1a", 0.216, 0.655, 0.9678], ["O", "1a", 0.7642, 0.5153, 0.6809], ["O", "1a", 0.7825, 0.942, 0.8567], ["O", "1a", 0.7891, 0.1598, 0.4416], ["O", "1a", 0.7928, 0.3446, 0.0533], ["O", "1a", 0.7916, 0.7558, 0.2417], ["F", "1a", 0.2488, 0.0773, 0.1399]], "relaxed_in": "r²SCAN+U+rVV10 (U = 1.7 eV on Mn)", "starting_structure": "a calculated one from the Materials Project"}, "values": {"gap_slope_with_pressure_meV_per_GPa": -17.5, "gap_slope_with_log_volume_eV": 0.78, "least_direct_gap_slope_with_log_volume_eV": 0.41, "log_moment_slope_with_log_volume": 0.1, "hydrostatic_bulk_modulus_GPa": 44.6}, "ground_state": {"method": "r²SCAN+U+rVV10", "program": "dft", "energy_above_hull_meV_per_atom": 124, "band_gap_eV": 0.86, "magnetic_order": "ferromagnetic", "kind_of_order_is_decided_in_this_method": false}, "notes_on_the_results": {"notes": ["With 2% less and more volume (steps of 0.02 in ln V), and the shape and atoms relaxed, in the same magnetic order, the pressure changes by +1.01 and −0.77 GPa, which is a bulk modulus of 44.6 GPa. Each 1% of volume changes a by 0.78%, b by 0.05% and c by 0.06%, and the angles too.", "The r²SCAN+U+rVV10 gap changes by −16 meV when squeezed and by +16 meV when stretched, so dE/d ln V is 0.78 eV and dE/dP is −17.5 meV per GPa.", "The least direct gap changes by −8 meV when squeezed and by +8 meV when stretched, so its dE/d ln V is 0.41 eV and its dE/dP is −9.1 meV per GPa.", "The integral of the spin density's size, which is 1.16 μB per atom, changes by −0.20% when squeezed and by +0.19% when stretched, so d ln m/d ln V is 0.10. The net moment doesn't change.", "A slope of under 1 eV in the volume is within the method's error, so even its sign is unsure.", "The remaining notes are on the crystal's structure and ground state.", "The magnetic order is undecided, since the lowest states are too close to rank with confidence.", "The gap depends on the order: in r²SCAN+U+rVV10 and on the same k-points, another state, with opposed spins and no net moment, has a gap that is 0.28 eV wider."]}, "run_times": {"this_property": ["r²SCAN+U+rVV10 relaxation in a fixed cell, 11 runs (15 atoms, 280 k-points, spin-polarised): from 30 s (2 steps) to 4.1 min (6 steps) on 16 vCPUs, summing to 25 min.", "r²SCAN+U+rVV10 single point with band energies, 3 runs (15 atoms, 280 k-points, spin-polarised): from 22 s to 56 s (both of those: bands at 95 k-points) on 16 vCPUs, summing to 1.7 min.", "Together these used 7.0 vCPU-hours."]}}